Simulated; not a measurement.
{"formula": "MnSc2S4", "space_group": "C2/m", "property": "magnetic ground state among collinear orders", "method": {"name": "r²SCAN", "program": "dft", "known_error": "On insulators without a U in our tests, it told rightly whether a magnet has a net moment or is an antiferromagnet in 124 of 135, missed measured ordered moments by 0.4 μB on average, and gave an order to 9 of 22 that really have none. Its competing phases and elements may have used any of our builds. Put on one zero, their energies agreed within 0.13 meV per atom in nine of ten, but about one magnetic run in fifty ended in another state."}, "notes": ["The moments are spins alone, and a site's is that within a sphere whose radius is about 0.4 of its atom's shortest bond.", "A label such as S2 counts that element's sites, in the structure's order."], "caution": "Some of these results are doubtful; see the notes after them.", "values": {"magnetic_order": "antiferromagnetic", "kind_of_order_is_decided_in_this_method": true, "net_moment_μB_per_formula_unit": 0.0, "site_moments_μB": {"Mn": [4.3, -4.3], "S2": [0.04, -0.04]}, "list_of_orders": [{"order": "the ground state's order (spins opposed in none of the Mn–Mn pairs at 3.68 Å, none at 6.42 Å and all at 7.03 Å)", "energy_meV_per_magnetic_atom": -18.2}, {"order": "spins opposed in all of the Mn–Mn pairs at 3.68 Å, none at 6.42 Å and half at 7.03 Å", "energy_meV_per_magnetic_atom": -15.7}, {"order": "spins opposed in all of the Mn–Mn pairs at 3.68 Å, all at 6.42 Å and half at 7.03 Å", "energy_meV_per_magnetic_atom": -15.3}, {"order": "spins opposed in half of the Mn–Mn pairs at 3.68 Å, half at 6.42 Å and 1/4 at 7.03 Å", "energy_meV_per_magnetic_atom": -14.8}, {"order": "parallel spins", "energy_meV_per_magnetic_atom": 0}]}, "structure": {"cell": {"a": 13.565, "b": 3.679, "c": 6.418, "beta": 117.73}, "sites": [["Mn", "2a", 0, 0, 0], ["Sc", "4i", 0.2681, 0, 0.2779], ["S", "4i", 0.1241, 0, 0.4402], ["S", "4i", 0.3662, 0, 0.0175]], "relaxed_in": "r²SCAN", "starting_structure": "a calculated one from the Alexandria database"}, "ground_state": {"method": "r²SCAN", "program": "dft", "energy_above_hull_meV_per_atom": 35}, "notes_on_the_results": {"notes": ["By their coarse meshes of k-points, the list's energies can be several meV off.", "The crystal lies 35 meV per atom above another structure of this formula, a measured one (COD 1532031) in space group Fd-3m.", "Spins are parallel out to 6.42 Å, and opposed in all of the Mn–Mn pairs at 7.03 Å and in all at 7.08 Å. The spins form alternating (100) layers, 6.0 Å apart.", "This is the lowest state found from eight collinear starts. The list's distances and energies, per Mn, are from rougher runs with fewer k-points, on the structure relaxed from parallel spins. With the full k-points, and relaxed only where that promised a gain, this state lies 17.9 meV per Mn below parallel spins. Relaxing this order promised next to no gain, so its structure is the one to which the parallel start relaxed. The list leaves out further states, from −14.5 up.", "By our own fit to the orders' energies, the Mn–Mn pairs at 3.68 Å favour opposed spins, yet this order has them parallel. So a non-collinear order, which this search leaves out, may be lower.", "Without a U, the gap in r²SCAN of a compound with moments on an open d shell can be several times too narrow."]}}